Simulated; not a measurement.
{"formula": "Cs5LiAs2", "space_group": "P6_3/mmc", "property": "electric field gradients and quadrupole couplings", "method": {"name": "r²SCAN+rVV10", "program": "dft", "known_error": "In our tests on 74 crystals, 83 quadrupole couplings of various elements lay typically 10% from the measured ones, and within 25% four times in five, though small ones can be far off."}, "notes": ["The gradients are for atoms at rest. Vzz is the tensor's principal value of largest size. A coupling is the size of eQVzz/h, for the isotope's tabulated quadrupole moment Q (Stone, IAEA, INDC(NDS)-0833, 2021). A site's number counts its element's sites in the structure's order."], "caution": "The crystal's structure or ground state is in some doubt; see the notes after the results.", "structure": {"cell": {"a": 6.248, "c": 20.104}, "sites": [["Cs", "2c", "1/3", "2/3", 0.25], ["Cs", "4e", 0, 0, 0.1382], ["Cs", "4f", "1/3", "2/3", 0.052], ["Li", "2d", "1/3", "2/3", 0.75], ["As", "4f", "1/3", "2/3", 0.6289]], "relaxed_in": "r²SCAN+rVV10", "starting_structure": "a calculated one, made by putting other elements into a structure from the Materials Project or the Crystallography Open Database and relaxing it with the learned potential PET-OMat"}, "values": {"sites": {"Cs1": {"Vzz_1e21_V_per_m2": 1.5, "asymmetry": 0.0, "isotope": "133Cs", "quadrupole_coupling_size_MHz": 0.125, "highest_NQR_line_MHz": 0.027}, "Cs2": {"Vzz_1e21_V_per_m2": 18.0, "asymmetry": 0.0, "isotope": "133Cs", "quadrupole_coupling_size_MHz": 1.49, "highest_NQR_line_MHz": 0.32}, "Cs3": {"Vzz_1e21_V_per_m2": -3.74, "asymmetry": 0.0, "isotope": "133Cs", "quadrupole_coupling_size_MHz": 0.31, "highest_NQR_line_MHz": 0.066}, "Li": {"Vzz_1e21_V_per_m2": -0.44, "asymmetry": 0.0, "isotope": "7Li", "quadrupole_coupling_size_MHz": 0.426, "highest_NQR_line_MHz": 0.213}, "As": {"Vzz_1e21_V_per_m2": -0.78, "asymmetry": 0.0, "Vzz_axis": "along c (towards a neighbouring Li)", "isotope": "75As", "quadrupole_coupling_size_MHz": 5.88, "highest_NQR_line_MHz": 2.94}}}, "ground_state": {"method": "r²SCAN+rVV10", "program": "dft", "energy_above_hull_meV_per_atom": 10, "magnetic_order": "none"}, "notes_on_the_results": {"notes": ["By Löwdin's projections, As's p orbital along the axis of Vzz holds 1.39 electrons, and the two across it 1.35 each on average. These counts move charge from anions to cations, so they compare only between sites with like neighbours, and to about 0.03 electron. In our tests an imbalance of under 0.2 electron followed the gradient poorly.", "The remaining notes are on the crystal's structure and ground state.", "In r²SCAN+rVV10, a gap as narrow as this crystal's is often half the real one, or less."]}, "run_times": {"this_property": ["r²SCAN+rVV10 single point with electric field gradients (16 atoms, 72 k-points): 32 s on 4 vCPUs (Intel Xeon).", "r²SCAN+rVV10 single point (16 atoms, 72 k-points): 83 s on 4 vCPUs (Intel Xeon).", "Together these used 7.7 vCPU-minutes."]}}